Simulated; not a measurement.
{"formula": "LaI2", "space_group": "I4/mmm", "property": "one free layer's structure and bands, and the energy to peel it off the crystal", "method": {"name": "r²SCAN+rVV10", "program": "dft", "known_error": "Layers with moments or a Hubbard U are all but untested against measurement, and in our tests of r²SCAN+rVV10 on others its exfoliation energies lay within the wide scatter of measurements for three crystals and 35% under the one measurement for a fourth, and of gapless layers only graphene has been compared, whose work function it put 0.3 eV too low."}, "notes": ["The layer's values leave out spin–orbit coupling.", "Without a Hubbard U, r²SCAN can turn an insulating oxide or halide with moments into a metal, so the real layer may have a gap.", "The shortest contact between the crystal's layers is I–I.", "The layer was relaxed with about 14 Å of vacuum between its images, keeping its symmetry, and wasn't tested for distortions or unstable vibrations. Its cell is converged to about 0.3% by its stress, with any steps made between relaxations in fixed cells.", "The space group and the ground state are the bulk crystal's, as are the sizes of the errors in the later notes, though their warnings about the method hold for the layer too.", "The remaining notes are on the crystal's structure and ground state.", "A real form can lie above another if it is made at high pressure or temperature. DFT can also misrank two forms, as r²SCAN puts rutile above anatase, and hcp Co above bcc."], "caution": "Some of these results are doubtful; see the notes after them.", "values": {"exfoliation_energy_meV_per_Å2": 16.7, "exfoliation_energy_meV_per_atom": 86, "layer_band_gap_eV": 0.0, "layer_states_at_fermi_level_per_eV_per_atom": 0.38, "layer_work_function_eV": 3.82, "layer_magnetic_order": "ferromagnetic", "layer_net_moment_μB_per_formula_unit": 0.17, "layer_thickness_between_outermost_nuclei_Å": 3.81, "layer_strain_when_freed_percent": 0.0, "layer_spacing_in_the_crystal_Å": 7.01, "shortest_contact_between_layers_Å": 4.25}, "structure": {"free_layer": {"layer_group_in_its_standard_setting": "p4/mmm", "cell": {"a": 3.934, "b": 3.934, "gamma": 90.0}, "columns": ["element", "x", "y", "height_Å"], "atoms": [["La", 0.0, 0.0, 0.0], ["I", 0.5, 0.5, -1.903], ["I", 0.5, 0.5, 1.903]], "relaxed_in": "r²SCAN+rVV10"}, "bulk_crystal": {"cell": {"a": 3.934, "c": 14.016}, "sites": [["La", "2a", 0, 0, 0], ["I", "4e", 0, 0, 0.3648]], "relaxed_in": "r²SCAN+rVV10", "starting_structure": "a measured one from the Crystallography Open Database"}}, "ground_state": {"method": "r²SCAN+rVV10", "program": "dft", "energy_above_hull_meV_per_atom": 9, "magnetic_order": "none"}, "notes_on_the_results": {"notes": ["Unlike the crystal, the free layer has moments, from a start with parallel spins, which alone was tried.", "The remaining notes are on the crystal's structure and ground state.", "The crystal lies 9 meV per atom above another structure of this formula, one built by analogy with a form of LaBr₂, in space group P6_3/mmc."]}, "run_times": {"this_property": ["r²SCAN+rVV10 single point, 5 runs (3 atoms): from 10 s (196 k-points, cell with vacuum) to 28 s (1,960 k-points) on 4 vCPUs (AMD EPYC), summing to 93 s.", "r²SCAN+rVV10 single point (3 atoms, 1,960 k-points): 18 s on 16 vCPUs (AMD EPYC).", "r²SCAN+rVV10 relaxation in a fixed cell, 2 runs (3 atoms, 196 k-points, spin-polarised, cell with vacuum, 4 steps): 9 to 12 s each on 16 vCPUs (AMD EPYC).", "r²SCAN+rVV10 single point with band energies (3 atoms, 196 k-points, bands at 111 k-points, spin-polarised, cell with vacuum): 11 s on 16 vCPUs (AMD EPYC).", "Together these used 20 vCPU-minutes."]}}